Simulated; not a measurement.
{"formula": "C11H13NO3S", "space_group": "P-1", "property": "spin–orbit splittings at the band edges", "method": {"name": "r²SCAN with spin–orbit coupling", "program": "dft", "known_error": "In our tests on 11 semiconductors with no atom heavier than tellurium, r²SCAN's split-off energies were typically 5% under the measured ones (in Carrier and Wei, arXiv:cond-mat/0403409), while its gaps are usually too narrow, and its spin splittings have had only one test against measurement (Sakano et al., arXiv:1205.3005)."}, "notes": ["The bands, and so the gap, were made self-consistent with spin–orbit coupling, with no atom moved.", "The crystal has an inversion, which with time reversal keeps every level twofold, so no band's spins are split.", "Coordinates of k are in the reciprocal axes of the conventional cell.", "The remaining notes are on the crystal's structure and ground state.", "In a crystal of molecules, the gap in r²SCAN+rVV10 was typically 35 to 45% narrower than by G₀W₀ in our tests."], "structure": {"cell": {"a": 6.579, "b": 7.368, "c": 11.702, "alpha": 85.15, "beta": 80.24, "gamma": 76.38}, "sites": [["C", "2i", 0.008, 0.4724, 0.3312], ["C", "2i", 0.0946, 0.5866, 0.8474], ["C", "2i", 0.091, 0.0441, 0.7661], ["C", "2i", 0.1023, 0.2946, 0.123], ["C", "2i", 0.1416, 0.4966, 0.743], ["C", "2i", 0.188, 0.794, 0.0995], ["C", "2i", 0.2039, 0.3491, 0.3033], ["C", "2i", 0.2511, 0.2607, 0.1984], ["C", "2i", 0.303, 0.8708, 0.596], ["C", "2i", 0.3542, 0.3137, 0.3898], ["C", "2i", 0.4218, 0.7152, 0.0941], ["H", "2i", 0.0271, 0.4547, 0.5886], ["H", "2i", 0.0029, 0.0275, 0.6081], ["H", "2i", 0.103, 0.6871, 0.0898], ["H", "2i", 0.1406, 0.2263, 0.0409], ["H", "2i", 0.1531, 0.9071, 0.0343], ["H", "2i", 0.2106, 0.5627, 0.9058], ["H", "2i", 0.2933, 0.4008, 0.7197], ["H", "2i", 0.2926, 0.2407, 0.4687], ["H", "2i", 0.4032, 0.165, 0.1766], ["H", "2i", 0.3851, 0.4435, 0.4148], ["H", "2i", 0.4507, 0.5996, 0.1583], ["H", "2i", 0.4882, 0.6629, 0.0081], ["H", "2i", 0.5035, 0.8213, 0.1102], ["O", "2i", 0.112, 0.8668, 0.2138], ["O", "2i", 0.2167, 0.0222, 0.833], ["O", "2i", 0.4497, 0.8031, 0.6611], ["N", "2i", 0.1286, 0.9846, 0.6527], ["S", "2i", 0.3171, 0.8272, 0.4569]], "relaxed_in": "r²SCAN+rVV10", "starting_structure": "a measured one from the Crystallography Open Database"}, "values": {"r²SCAN_gap_without_the_coupling_eV": 3.71, "r²SCAN_gap_with_the_coupling_eV": 3.71, "valence_top_at": "Γ", "conduction_bottom_at": "near k = (0.17, 0.33, −0.21)", "valence_spin_splitting_meV": 0, "valence_spin_splitting_coefficient_α_eV_Å": 0, "conduction_spin_splitting_meV": 0, "conduction_spin_splitting_coefficient_α_eV_Å": 0}, "ground_state": {"method": "r²SCAN+rVV10", "program": "dft", "energy_above_hull_meV_per_atom": 185, "magnetic_order": "none"}, "notes_on_the_results": {"notes": ["Without the coupling, neither edge is a threefold level that lies clear of the other bands, so no split-off energy is given.", "The remaining notes are on the crystal's structure and ground state.", "Its volume ends 13% smaller and its cell's b ends 7% shorter than in the measured structure from which it began. The calculation leaves out thermal and zero-point expansion."]}, "run_times": {"this_property": ["r²SCAN single point, 2 runs (58 atoms): 13 s (18 k-points) and 26 s (80 k-points) on 16 vCPUs (Intel Xeon).", "r²SCAN single point with band energies, 2 runs (58 atoms, 18 k-points): 17 s (bands at 22 k-points) and 34 s (bands at 104 k-points) on 16 vCPUs (Intel Xeon).", "r²SCAN+SOC single point with band energies (58 atoms, 18 k-points, with a search for the band edges over many further k-points): 23 s on 16 vCPUs (Intel Xeon).", "Together these used 30 vCPU-minutes."]}}